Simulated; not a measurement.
{"formula": "In6IrO12", "space_group": "R-3", "property": "dielectric response", "method": {"name": "r²SCAN finite displacements for the vibrations and the Born charges, by forces and Berry phases, and HSE06 perturbation theory for the electronic permittivity, at 0 K, in its magnetic order and averaged over that order's domains", "program": "dft", "known_error": "In our tests of this method on magnetic insulators in which HSE06 gave a value, most of them with a U, the electronic permittivity was typically 5% from the measured one (12 crystals, whose mean errors reached 10%), and the static one typically 7% (15, many measured at room temperature, whose mean errors reached 21%), but no tested crystal had a moment on a 4d or 5d metal."}, "notes": ["Perturbation theory here doesn't take r²SCAN with spin, so the electronic permittivity is HSE06's, on the same structure.", "The indices and the reflectance, at normal incidence, hold well below the gap and above the vibrations, and the polarisability is by Clausius and Mossotti's relation. A single permittivity is a mean over directions, and the single index and the reflectance follow from the mean electronic permittivity. The principal indices are listed lowest first, and the birefringence is their spread.", "Tensors have x along a and y in the plane of a and b, and a Born tensor is that of the atom at its site's listed position, with a row for each direction of the field. An element's sites are numbered in the structure's order.", "The listed frequencies are harmonic, at Γ and transverse, with each degenerate set given once. Stability away from Γ wasn't calculated.", "The values leave out spin–orbit coupling.", "The remaining notes are on the crystal's structure and ground state.", "With spin–orbit coupling a gap in r²SCAN is usually too narrow, so it needn't be nearer the real one than the gap without.", "The magnetic orders were compared without spin–orbit coupling, which is strong on Ir, and can change which is lowest.", "r²SCAN can choose the wrong magnetic order, or give one to a crystal that really has none."], "caution": "Some of these results are doubtful; see the notes after them.", "structure": {"cell": {"a": 9.476, "c": 8.977}, "sites": [["In", "18f", 0.0367, 0.2514, 0.6458], ["Ir", "3a", 0, 0, 0], ["O", "18f", 0.0224, 0.2201, 0.3956], ["O", "18f", 0.0252, 0.1834, 0.8849]], "relaxed_in": "r²SCAN", "starting_structure": "a calculated one from the Alexandria database"}, "values": {"static_permittivity": 23.8, "electronic_permittivity": 5.62, "ionic_permittivity": 18.2, "refractive_index": 2.37, "principal_refractive_indices": [2.269, 2.419, 2.419], "birefringence": 0.15, "reflectance_below_the_gap": 0.165, "electronic_polarisability_Å3_per_formula_unit": 33.7, "static_permittivity_tensor": [[27.2, 0, 0], [0, 27.2, 0], [0, 0, 17.1]], "electronic_permittivity_tensor": [[5.85, 0, 0], [0, 5.85, 0], [0, 0, 5.15]], "born_charges_e": [{"site": "In", "mean": 3.72, "tensor": [[3.29, 0.52, 0.18], [0.4, 4.23, -0.69], [-0.16, 0.05, 3.64]]}, {"site": "Ir", "mean": 7.59, "tensor": [[8.18, -0.06, 0], [0.06, 8.18, 0], [0, 0, 6.42]]}, {"site": "O1", "mean": -2.37, "tensor": [[-2.63, -0.23, -0.2], [-0.04, -2.3, -0.14], [0.08, -0.27, -2.18]]}, {"site": "O2", "mean": -2.61, "tensor": [[-1.9, 0.95, -0.41], [0.86, -3.41, 1.14], [-0.6, 1.47, -2.52]]}], "infrared_active_frequencies_cm-1": [99, 106, 149, 165, 180, 204, 261, 269, 320, 349, 379, 395, 429, 498, 523, 567, 604, 620], "permittivity_that_each_adds": [0.25, 3.91, 4.92, 0.33, 1.33, 0.12, 0.13, 0.64, 2.0, 0.44, 1.99, 0.14, 0.13, 0.9, 0.24, 0.28, 0.31, 0.13], "other_optical_frequencies_cm-1": [94, 116, 128, 133, 176, 199, 223, 263, 327, 329, 401, 439, 447, 490, 575, 621, 665, 730], "highest_polar_longitudinal_frequency_cm-1": 695}, "ground_state": {"method": "r²SCAN", "program": "dft", "energy_above_hull_meV_per_atom": 22, "magnetic_order": "antiferromagnetic"}, "notes_on_the_results": {"notes": ["Of the 18.2 that the ions add to the mean permittivity, 4.92 comes from the vibration at 149 cm⁻¹ (kinetic energy 53% In, 29% O and 17% Ir), 3.91 from that at 106 cm⁻¹ (66% In, 19% Ir and 16% O) and 2.00 from that at 320 cm⁻¹ (90% O). The lowest vibration that adds 0.1 or more is at 99 cm⁻¹ (92% In), and adds 0.25. The polar vibrations' mean frequency, weighted by what each adds and taken over inverse squares, is 160 cm⁻¹.", "The lowest optical vibration's kinetic energy is 90% In, and the highest one's 100% O.", "Where the gap without exact exchange is narrow or closed, as it is here, HSE06's electronic permittivity can be far off.", "The structure's symmetry forbids piezoelectricity.", "For comparison, the crystal was relaxed again and calculated wholly in PBEsol, with a U of 2.5 eV on Ir. Its volume there is 0.1% smaller. That gives a mean electronic permittivity of 8.47 and a static one of 27.0, with the lowest vibration at 90 cm⁻¹. That relaxation, and any run in PBEsol with phonons or Berry phases, count in this record's times, but not in its values.", "The remaining notes are on the crystal's structure and ground state.", "The ground state's band edges weren't searched for again with spin–orbit coupling, so its gap with that may be too wide.", "Without a U, the gap in r²SCAN of a compound with moments on an open d shell can be several times too narrow."]}, "run_times": {"this_property": ["r²SCAN finite-difference Γ-point phonons with their ground state (38 atoms, 48 k-points, spin-polarised): 97 min on 16 vCPUs (AMD EPYC).", "r²SCAN single point with Berry-phase polarisation, 58 runs (38 atoms, 120 k-points, spin-polarised): 4.2 to 15 min each on 16 vCPUs, summing to 7.8 h.", "HSE06 single point (38 atoms, 24 k-points, spin-polarised): 1.9 min on 16 vCPUs (AMD EPYC).", "HSE06 DFPT permittivity and Born charges with their ground state (38 atoms, 24 k-points, spin-polarised): 92 min on 32 vCPUs (AMD EPYC).", "PBEsol+U single point, 3 runs (38 atoms, spin-polarised): from 13 s (24 k-points) to 42 s (96 k-points) on 16 vCPUs (AMD EPYC), summing to 91 s.", "PBEsol+U relaxation (38 atoms, 48 k-points, spin-polarised, 4 steps): 32 s on 16 vCPUs (AMD EPYC).", "PBEsol+U single point with band energies, 2 runs (38 atoms, 80 k-points, spin-polarised): 62 s (bands at 60 k-points) and 83 s (bands at 176 k-points) on 16 vCPUs (AMD EPYC).", "PBEsol+U DFPT Γ-point phonons, permittivity and Born charges with their ground state (38 atoms, 80 k-points, spin-polarised): 6.6 h on 32 vCPUs (Intel Xeon).", "Together these used 413 vCPU-hours."]}}